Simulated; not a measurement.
{"formula": "YRuSb2", "space_group": "P4/nmm", "property": "electric field gradients and quadrupole couplings", "method": {"name": "r²SCAN", "program": "dft", "known_error": "In our tests on 74 crystals, 83 quadrupole couplings of various elements lay typically 10% from the measured ones, and within 25% four times in five, though small ones can be far off."}, "notes": ["The gradients are for atoms at rest. Vzz is the tensor's principal value of largest size. A coupling is the size of eQVzz/h, for the isotope's tabulated quadrupole moment Q (Stone, IAEA, INDC(NDS)-0833, 2021). A site's number counts its element's sites in the structure's order.", "Spin–orbit coupling is left out, which can move the gradients at and beside Sb. In our tests it moved some heavy elements' by next to nothing, and Bi's in Bi₂Se₃ by over half."], "caution": "Some of these results are doubtful; see the notes after them.", "values": {"sites": {"Y": {"Vzz_1e21_V_per_m2": -4.02, "asymmetry": 0.0}, "Ru": {"Vzz_1e21_V_per_m2": null}, "Sb1": {"Vzz_1e21_V_per_m2": -32.3, "asymmetry": 0.0, "Vzz_axis": "along c", "isotope": "121Sb", "quadrupole_coupling_size_MHz": 424, "highest_NQR_line_MHz": 127}, "Sb2": {"Vzz_1e21_V_per_m2": -1.39, "asymmetry": 0.0, "Vzz_axis": "along c", "isotope": "121Sb", "quadrupole_coupling_size_MHz": 18.3, "highest_NQR_line_MHz": 5.49}}}, "structure": {"origin_choice": 2, "cell": {"a": 4.384, "c": 9.589}, "sites": [["Y", "2c", 0.25, 0.25, 0.244], ["Ru", "2a", 0.75, 0.25, 0], ["Sb", "2b", 0.75, 0.25, 0.5], ["Sb", "2c", 0.25, 0.25, 0.8515]], "relaxed_in": "r²SCAN", "starting_structure": "a calculated one from the Alexandria database"}, "ground_state": {"method": "r²SCAN", "program": "dft", "energy_above_hull_meV_per_atom": 83, "magnetic_order": "none"}, "notes_on_the_results": {"notes": ["In 10²¹ V/m², Vzz comes out as under 0.005 in size at Ru. That isn't given as a value, since it changes much with the k-points.", "By Löwdin's projections, Sb1's p orbital along the axis of Vzz holds 1.38 electrons, and the two across it 1.03 each on average; Sb2's p orbital along the axis of Vzz holds 1.16 electrons, and the two across it 1.14 each on average. These counts move charge from anions to cations, so they compare only between sites with like neighbours, and to about 0.03 electron. In our tests such counts followed large changes of a gradient, but not always those of about 10%.", "At Y, a coarser mesh of k-points may change the gradient by up to a quarter, or by 0.04 × 10²¹ V/m² where it is small."]}, "run_times": {"this_property": ["r²SCAN single point with electric field gradients (8 atoms, 2,028 k-points): 7 s on 16 vCPUs (AMD EPYC).", "r²SCAN single point with electric field gradients (8 atoms, 1,024 k-points): 19 s on 4 vCPUs (AMD EPYC).", "r²SCAN single point (8 atoms, 486 k-points): 18 s on 4 vCPUs (AMD EPYC).", "Together these used 4.3 vCPU-minutes."]}}